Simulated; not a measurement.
{"formula": "BaAg2SnF8", "space_group": "P2/m", "property": "Bader charges", "method": {"name": "r²SCAN, with Bader's analysis of the density", "program": "our DFT code", "known_error": "In our tests on over 100 crystals, our DFT code's and VASP's mean charges of an element differed by 0.01 e in the median, and by about 0.3 e at most, in perchlorates, where our DFT code's match a calculation with all the electrons."}, "notes": ["Sites are numbered by element in the order of the structure's list, and are given only where an element's atoms differ by 0.05 e or more.", "A Bader charge is not an oxidation state: in a salt it's usually smaller, and in an alloy it also counts how the atoms share the space.", "Our own script averages the atoms' charges, and gives any maximum of the density on a bond between two like atoms of a non-metal or metalloid to those atoms.", "The values leave out spin–orbit coupling.", "The remaining notes are on the crystal's structure and ground state.", "r²SCAN puts Cu's and Ag's filled d levels too high, so such a compound's gap is typically 1 to 2 eV too narrow, and can close."], "values": {"mean_charges_e": {"Ag": 0.8, "Ba": 1.73, "Sn": 2.82, "F": -0.77}, "charges_of_unlike_sites_e": {"F1": -0.8, "F2": -0.75, "F3": -0.77}, "mean_basin_volumes_Å3": {"Ag": 20.6, "Ba": 24.6, "Sn": 9.4, "F": 14.5}}, "structure": {"cell": {"a": 4.48, "b": 7.812, "c": 5.542, "beta": 97.31}, "sites": [["Ag", "2i", 0, 0.2487, 0], ["Ba", "1g", 0.5, 0, 0.5], ["Sn", "1h", 0.5, 0.5, 0.5], ["F", "2m", 0.0308, 0, 0.7558], ["F", "2n", 0.1166, 0.5, 0.2816], ["F", "4o", 0.3897, 0.3091, 0.7092]], "relaxed_in": "r²SCAN", "starting_structure": "a calculated one from the Alexandria database"}, "ground_state": {"method": "r²SCAN", "program": "our DFT code", "energy_above_hull_meV_per_atom": 73, "magnetic_order": "none"}, "run_times": {"this_property": ["Our DFT code, r²SCAN single point with Bader charges (12 atoms, 216 k-points): 37 s on 4 vCPUs (AMD EPYC)."]}}